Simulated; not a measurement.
{"formula": "KNa2CeBr6", "space_group": "R3", "property": "refractive index and optical absorption", "method": {"name": "r²SCAN+U by independent particles, moved to HSE06's gap, without excitons, local fields, phonons or spin–orbit coupling", "program": "dft", "known_error": "We have no test on magnets, and in our tests on 54 other crystals with direct gaps over 1.2 eV, it missed the refractive index measured below the gap by 3% on average."}, "notes": ["Spin–orbit coupling, which is left out, splits a partly filled f shell, and may change the gap and this spectrum markedly.", "The onsets share the error of HSE06's gap. We have no test on such magnets, and in our tests on 44 magnetic insulators of 3d metals HSE06 missed the measured gap by 0.7 eV on average.", "Coordinates of k are in the reciprocal axes of the conventional cell.", "The remaining notes are on the crystal's structure and ground state.", "In our tests on UO₂, CeO₂ and CeF₃, the gap in r²SCAN+U was about 1 to 3 eV too narrow (against the measured gaps in Chen and Kaltsoyannis, J. Phys. Chem. C 126, 11426, 2022; Lukens et al., Chemical Science, 2023; and Itoh et al., Journal of Luminescence, 2009).", "r²SCAN+U can choose the wrong magnetic order, or give one to a crystal that really has none."], "caution": "Some of these results are doubtful; see the notes after them.", "values": {"refractive_index_at_long_wavelengths": 1.61, "electronic_permittivity": 2.59, "refractive_index_at_589_nm": 1.63, "birefringence_at_long_wavelengths": 0.001, "birefringence_at_589_nm": 0.001, "abbe_number": 50, "onset_of_direct_absorption_at_1_per_μm_eV": 6.25, "onset_above_band_gap_eV": 1.39, "onset_of_direct_absorption_at_10_per_μm_eV": 6.45, "direct_absorption_at_589_nm_per_μm": 0, "efficiency_of_an_ideal_solar_cell_0.5_μm_thick_by_direct_absorption_percent": 0.0}, "structure": {"cell": {"a": 7.601, "c": 20.643}, "sites": [["K", "3a", 0, 0, 0], ["Na", "3a", 0, 0, 0.1985], ["Na", "3a", 0, 0, 0.7088], ["Ce", "3a", 0, 0, 0.5145], ["Br", "9b", 0.0094, 0.3466, 0.778], ["Br", "9b", 0.066, 0.7126, 0.2736]], "relaxed_in": "r²SCAN+U (U = 1 eV on Ce)", "starting_structure": "a calculated one from the Alexandria database"}, "ground_state": {"method": "r²SCAN+U", "program": "dft", "energy_above_hull_meV_per_atom": 28, "magnetic_order": "ferromagnetic", "kind_of_order_is_decided_in_this_method": false}, "notes_on_the_results": {"notes": ["Every transition is moved up by 2.70 eV, which makes the least direct gap 4.86 eV, as in HSE06. That is also its band gap, to within 0.02 eV.", "The transition across r²SCAN+U's least direct gap, at a point near k = (0.45, −0.35, 0.54), is forbidden or nearly so: its Kane energy 2|p|²/m is under 0.01 eV. No transition at that point up to 3.0 eV higher has a mean Kane energy of 1 eV.", "Direct absorption that is under 1 per μm, but can still matter in a thick piece, begins at the least direct gap of 4.86 eV.", "Up to 12 eV, the mean ε₂, smoothed by 0.1 eV, has peaks of 0.43 at 6.5 eV, 0.61 at 7.2 eV, 3.4 at 8.4 eV and 4.2 at 10.0 eV.", "The shift exceeds the gap that it corrects, so the strength of the absorption near the edge is uncertain. Where that absorption is strong, the index is uncertain too, even at long wavelengths. In a magnet one shift for all transitions is crude, and those within an ion's own shell, which colour many such crystals, are missing. r²SCAN+U misplaces the f levels of Ce, so the transitions from or to them are unreliable.", "The remaining notes are on the crystal's structure and ground state.", "The magnetic order is undecided, since the lowest states are too close to rank with confidence. The spins lie 7.6 Å or more apart and hardly couple, so they would be paramagnetic at all but the lowest temperatures."]}, "run_times": {"this_property": ["HSE06 single point with band energies (10 atoms, 25 k-points, bands at 6 k-points, spin-polarised): 4.1 min on 16 vCPUs (Intel Xeon).", "r²SCAN+U single point with independent-particle optics, 2 runs (10 atoms, 256 k-points, spin-polarised): 1.7 min (1 k-point for the optics, 33 empty bands) and 11 min (72 empty bands, k·p interpolation between the k-points) on 16 vCPUs (Intel Xeon).", "Together these used 4.5 vCPU-hours."]}}